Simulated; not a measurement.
{"formula": "Yb2Pb", "space_group": "P6_3/mmc", "property": "Bader charges", "method": {"name": "r²SCAN, with Bader's analysis of the density", "program": "our DFT code", "known_error": "In our tests on over 100 crystals, our DFT code's and VASP's mean charges of an element differed by 0.01 e in the median, and by about 0.3 e at most, in perchlorates, where our DFT code's match a calculation with all the electrons."}, "notes": ["Sites are numbered by element in the order of the structure's list, and are given only where an element's atoms differ by 0.05 e or more.", "A Bader charge is not an oxidation state: in a salt it's usually smaller, and in an alloy it also counts how the atoms share the space.", "Our own script averages the atoms' charges, and gives any maximum of the density on a bond between two like atoms of a non-metal or metalloid to those atoms.", "Electrons between the atoms, as in an electride, count as an atom's unless the density has a maximum there.", "The values leave out spin–orbit coupling.", "The remaining notes are on the crystal's structure and ground state.", "r²SCAN binds trivalent Yb too weakly, by about 0.6 eV for each Yb atom beyond its usual error, and divalent YbCl₂ by 0.4, in our tests against measurement. It also puts Yb's filled 4f levels too high, which narrows the gap of a compound of divalent Yb or closes it."], "caution": "The crystal's structure or ground state is in some doubt; see the notes after the results.", "structure": {"cell": {"a": 5.387, "c": 6.945}, "sites": [["Yb", "2a", 0, 0, 0], ["Yb", "2c", "1/3", "2/3", 0.25], ["Pb", "2d", "1/3", "2/3", 0.75]], "relaxed_in": "r²SCAN", "starting_structure": "a calculated one from the Materials Project"}, "values": {"mean_charges_e": {"Yb": 1.08, "Pb": -2.17}, "charges_of_unlike_sites_e": {"Yb1": 1.03, "Yb2": 1.14}, "mean_basin_volumes_Å3": {"Yb": 20.7, "Pb": 45.9}}, "ground_state": {"method": "r²SCAN", "program": "our DFT code", "energy_above_hull_meV_per_atom": 0, "magnetic_order": "none"}, "notes_on_the_results": {"notes": ["The remaining notes are on the crystal's structure and ground state.", "The crystal's relaxation began in space group Pnma with 12 atoms in the primitive cell, and ended within 0.03 Å of the higher symmetry of space group P6_3/mmc.", "Spin–orbit coupling takes the ground state's density of states at the Fermi level from 0.58 to 7.12 per eV per atom. So large a change may come from a sharp peak, and is then unreliable."]}, "run_times": {"this_property": ["Our DFT code, r²SCAN single point with Bader charges (6 atoms, 567 k-points): 24 s on 4 vCPUs (AMD EPYC)."]}}